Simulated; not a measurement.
{"conductor": "Ta (bcc)", "boundary": "Σ33 (118)[1-10] symmetric tilt boundary", "disorientation_deg": 20.1, "series": ["The resistance of grain boundaries in Ta (bcc): symmetric tilt about [1-10]", "The resistance of the Σ33 (118)[1-10] symmetric tilt boundary in cubic conductors"], "method": "Landauer transmission at zero bias between two semi-infinite perfect crystals, from plane-wave PAW DFT in our DFT code, in r²SCAN, PBEsol, LAK (the meta-GGA of Lebeda, Aschebrock and Kümmel) and PBEsol+SOC (with spin–orbit coupling), all on one structure. The junction's potential comes from a slab of 119 atoms, with about 15 Å or more of each crystal, k-points that span 38 Å or more, a Gaussian smearing of 0.1 eV and no search for lower electronic states. Each crystal's potential comes from a bulk run of its own. The plane waves fade out smoothly around 330 eV in r²SCAN, 300 eV in PBEsol, 570 eV in LAK and 300 eV in PBEsol+SOC. The conductance per area, G, is averaged over the electrons' energies at 300 K, with the atoms at rest, and is summed over 483 inequivalent k-points in r²SCAN, which the program refined. With G₁ and G₂ the perfect crystals' ballistic conductances, the specific resistance is 1/G − (1/G₁ + 1/G₂)/2, a formula that takes the arriving electrons' directions to be randomised. 1 fΩ m² is 10⁻¹⁵ Ω m². In r²SCAN, PBEsol, LAK and PBEsol+SOC we left out the program's second self-consistent run, at 300 K and on refined k-points.", "structure_found_by": "The clean boundary is flat, ordered and at 0 K. 1,164 trials on interatomic potentials, ranked by the learned potential PET-MAD, proposed its forms. r²SCAN relaxed the best in a periodic bicrystal, whose boundaries are about 13 Å apart, and this is the lowest that ended soundly, or the simplest that ties with it. It was then set between two perfect crystals at r²SCAN's lattice, which were held at the offset of that bicrystal's grains, and r²SCAN relaxed the 18 Å between them again, in a slab with about 7 Å or more of each.", "tests": "On 15 ordered grain boundaries in 11 conductors, 25 Å of each crystal in the slab changed the resistance by at most 0.5%. Relaxing a region about 10 Å thicker around each of those boundaries changed its resistance by at most 2%. As a second code, SIESTA with TBtrans repeated 200 of our smaller ordered boundaries in PBEsol, on the same structures and by the same formula. Of those, 95 had a guest, and 183 were drawn at random. It gave no result on 2 more. Our DFT code's whole resistance differed from SIESTA's by a median 1.3%, and by at most 20%.", "lab_check": "This method missed its lab check. As a share of what measured polycrystals show for each boundary crossed, which is itself uncertain by up to twofold, the median resistance of clean coincidence boundaries was about 90% in Al, 20% in Cu and 20% in Ni. Against less certain measurements it was about 50% in Au and 80% in Mo. Aluminium's coherent twin resisted 9 times as much as in its one measurement, in each of two programs. Earlier studies by this method missed too, as real boundaries in bulk metals resisted more than the calculated ones.", "results": {"r²SCAN": {"specific_resistance_fOhm_m2": 0.626, "conductance_per_fOhm_m2": 0.8395, "perfect_crystal's_ballistic_conductance_per_fOhm_m2": 1.77, "percent_of_channels_reflected": 52.5, "program's_estimate_of_the_k_sum's_error_in_the_conductance_percent": 0.8}, "PBEsol": {"specific_resistance_fOhm_m2": 0.604, "conductance_per_fOhm_m2": 0.8658, "perfect_crystal's_ballistic_conductance_per_fOhm_m2": 1.81, "percent_of_channels_reflected": 52.3, "program's_estimate_of_the_k_sum's_error_in_the_conductance_percent": 0.8}, "LAK": {"specific_resistance_fOhm_m2": 0.66, "conductance_per_fOhm_m2": 0.7992, "perfect_crystal's_ballistic_conductance_per_fOhm_m2": 1.69, "percent_of_channels_reflected": 52.7, "program's_estimate_of_the_k_sum's_error_in_the_conductance_percent": 0.8}, "PBEsol+SOC": {"specific_resistance_fOhm_m2": 0.614, "conductance_per_fOhm_m2": 0.8566, "perfect_crystal's_ballistic_conductance_per_fOhm_m2": 1.81, "percent_of_channels_reflected": 52.6, "program's_estimate_of_the_k_sum's_error_in_the_conductance_percent": 0.9}}, "range_across_methods_as_percent_of_their_mean": 9.0, "resistivity_that_one_such_boundary_across_a_line_every_10_nm_would_add_uOhm_cm": {"r²SCAN": 6.26, "PBEsol": 6.04, "LAK": 6.6, "PBEsol+SOC": 6.14}, "copper_calculated_likewise": {"boundary": "Σ5 (210)[001] symmetric tilt boundary", "specific_resistance_fOhm_m2": {"r²SCAN": 0.142, "PBEsol": 0.14, "LAK": 0.146}, "this_boundary's_over_that": {"r²SCAN": 4.4, "PBEsol": 4.3, "LAK": 4.5}}, "the_boundary": {"about": "In r²SCAN, for the clean boundary in the periodic bicrystal. A bond joins atoms within 3.99 Å. An atom is disturbed if its neighbours lie, as a root mean square, over a tenth of the shortest bond from their places in either grain.", "lattice_constants_A": [3.305, 3.305, 3.305], "energy_J_m2": 1.241, "excess_volume_A3_per_A2": 0.07, "repeat's_area_A2": 44.4, "the_boundary's_plane_is": "no mirror or glide plane", "disturbed_atoms_per_nm2": 31.6, "net_bonds_missing_per_nm2": 0.0, "shortest_distances_A": {"bicrystal": {"Ta–Ta": 2.58}, "bulk": {"Ta–Ta": 2.86}}}, "its_electrons": {"method": "r²SCAN", "percent_reflected_at_0.15_eV_below_the_Fermi_level_at_it_and_0.15_eV_above": [54, 53, 52], "least_and_most_Bader_charge_e": {"between_the_crystals": {"Ta": [-0.19, 0.08]}, "in_the_lower_crystal": {"Ta": 0.0}}}, "structure": {"repeat_in_the_plane_A": [[4.6737, 0.0, 0.0], [2.3369, 9.4924, 0.0]], "lower_crystal": {"fills_the_heights_below_A": 3.561, "vectors_A": [[-4.6737, 0.0, 0.0], [-2.3369, -9.4924, 0.0], [2.3369, 2.3012, 0.4068]], "atoms_A": [["Ta", 5.259, 4.77, 6.205]]}, "atoms_between_A": [["Ta", 2.928, 0.45, 3.764], ["Ta", 5.258, 2.761, 4.164], ["Ta", 2.914, 5.061, 4.58], ["Ta", 5.256, 7.357, 4.981], ["Ta", 0.594, 0.175, 5.396], ["Ta", 2.931, 2.475, 5.793], ["Ta", 5.252, 4.773, 6.21], ["Ta", 2.903, 7.076, 6.611], ["Ta", 5.259, 9.379, 7.036], ["Ta", 0.624, 2.182, 7.422], ["Ta", 2.938, 4.488, 7.848], ["Ta", 5.188, 6.787, 8.232], ["Ta", 2.873, 9.097, 8.651], ["Ta", 3.039, 1.901, 9.045], ["Ta", 5.36, 4.22, 9.451], ["Ta", 2.742, 6.495, 9.871], ["Ta", 5.077, 8.837, 10.244], ["Ta", 0.856, 1.602, 10.726], ["Ta", 3.214, 3.939, 11.025], ["Ta", 4.87, 6.259, 11.6], ["Ta", 2.487, 8.527, 11.794], ["Ta", 3.47, 1.484, 12.522], ["Ta", 1.144, 3.694, 12.559], ["Ta", 4.574, 8.48, 13.317], ["Ta", 2.199, 6.242, 13.456], ["Ta", 3.74, 3.874, 14.086], ["Ta", 1.438, 1.558, 14.347], ["Ta", 6.645, 8.781, 14.86], ["Ta", 4.3, 6.437, 15.211], ["Ta", 1.623, 4.174, 15.649], ["Ta", 3.95, 1.843, 16.045], ["Ta", 4.153, 9.049, 16.447], ["Ta", 1.839, 6.735, 16.862], ["Ta", 4.062, 4.435, 17.248], ["Ta", 1.702, 2.13, 17.673], ["Ta", 6.429, 9.326, 18.057], ["Ta", 4.113, 7.023, 18.485], ["Ta", 1.757, 4.727, 18.871], ["Ta", 4.077, 2.418, 19.305], ["Ta", 1.741, 0.126, 19.697], ["Ta", 6.429, 7.316, 20.114], ["Ta", 4.096, 5.006, 20.516], ["Ta", 1.751, 2.714, 20.925], ["Ta", 4.081, 0.409, 21.336], ["Ta", 4.086, 7.595, 21.736]], "upper_crystal": {"fills_the_heights_above_A": 21.94, "vectors_A": [[4.6737, 0.0, 0.0], [2.3369, 9.4924, 0.0], [-2.3369, -2.3012, 0.4068]], "atoms_A": [["Ta", 1.752, 4.722, 18.889]]}}, "run_times": ["r²SCAN relaxation between two leads, in our DFT code (79 atoms): 169 s on 32 vCPUs (Intel Xeon).", "r²SCAN transmission in our DFT code (119 atoms): 4,678 s on 32 vCPUs (Intel Xeon).", "PBEsol transmission in our DFT code (119 atoms): 6,533 s on 32 vCPUs (Intel Xeon).", "LAK transmission in our DFT code (119 atoms): 2,577 s on 32 vCPUs (Intel Xeon).", "PBEsol+SOC transmission in our DFT code (119 atoms): 1,518 s on one H100."]}